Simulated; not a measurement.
{"formula": "K4Tb3ErS8", "space_group": "R-3m", "property": "refractive index and optical absorption", "method": {"name": "r²SCAN+rVV10 by independent particles, moved to HSE06's gap, without excitons, local fields, phonons or spin–orbit coupling", "program": "our DFT code", "known_error": "We have no test with 4f electrons held in the core, and in our tests on 54 other crystals with direct gaps over 1.2 eV, it missed the refractive index measured below the gap by 3% on average."}, "notes": ["The 4f electrons of Tb and Er are held in the core, so every transition from or to them is missing, and the real crystal can absorb light below these onsets.", "The onsets share the error of HSE06's gap. In our tests on six semiconductors with 4f electrons in the core, HSE06's gap was narrower than the measured one, mostly an edge of absorption, by 0.35 eV on average and by up to 0.6.", "The remaining notes are on the crystal's structure and ground state.", "Tb and Er are calculated as trivalent, with their 4f electrons held in the core, so those moments and levels are left out. Their PAW files are pslibrary's, regenerated with an added f projector that was set by agreement with VASP.", "The gap in r²SCAN+rVV10 is usually too narrow, but the 4f levels that are left out, above all Pr's and Tb's, can really lie inside a wide gap, and make the real one narrower still."], "structure": {"cell": {"a": 8.046, "c": 21.801}, "sites": [["K", "3a", 0, 0, 0], ["K", "9e", 0.5, 0, 0], ["Tb", "9d", 0.5, 0, 0.5], ["Er", "3b", 0, 0, 0.5], ["S", "6c", 0, 0, 0.2352], ["S", "18h", 0.1651, 0.8349, 0.568]], "relaxed_in": "r²SCAN+rVV10", "starting_structure": "a calculated one from the Alexandria database"}, "values": {"refractive_index_at_long_wavelengths": 2.16, "electronic_permittivity": 4.68, "refractive_index_at_589_nm": 2.26, "refractive_index_at_589_nm_by_polarisation": {"across c": 2.31, "along c": 2.17}, "birefringence_at_long_wavelengths": 0.105, "birefringence_at_589_nm": 0.133, "abbe_number": 15, "onset_of_direct_absorption_at_1_per_μm_eV": 3.86, "onset_above_band_gap_eV": 0.66, "onset_of_direct_absorption_at_10_per_μm_eV": 3.96, "direct_absorption_at_589_nm_per_μm": 0, "efficiency_of_an_ideal_solar_cell_0.5_μm_thick_by_direct_absorption_percent": 0.2}, "ground_state": {"method": "r²SCAN+rVV10", "program": "our DFT code", "energy_above_hull_meV_per_atom": 1, "magnetic_order_without_4f_moments": "none"}, "notes_on_the_results": {"notes": ["Every transition is moved up by 0.59 eV, which makes the least direct gap 3.20 eV, as in HSE06. That is also its band gap. The calculated cell is nearly 4 copies of a smaller one, whose bands it folds together, so the least direct gap here may be an indirect gap of that smaller cell.", "The transition across r²SCAN+rVV10's least direct gap, at Γ in this cell's folded zone, is forbidden or nearly so: its Kane energy 2|p|²/m is under 0.01 eV. The first transition at that point whose mean Kane energy is 1 eV or more lies 0.68 eV higher.", "Direct absorption that is under 1 per μm, but can still matter in a thick piece, begins at the least direct gap of 3.20 eV.", "The polarisations' onsets lie close together: their spread, from where one reaches 1 per μm to where all do, is 0.05 eV.", "Up to 10 eV, the mean ε₂, smoothed by 0.1 eV, has peaks of 7.2 at 4.6 eV, 7.7 at 7.2 eV and 7.5 at 8.3 eV.", "Sunlight (AM1.5G) offers 1.1 mA/cm² above the band gap of 3.20 eV, of which a film 500 nm thick on a mirror, with no reflection at its front, absorbs 0.1. With only the radiative loss of a perfect absorber with that gap, a film's efficiency would be 0.2%."]}, "run_times": {"this_property": ["Our DFT code, HSE06 single point with band energies (16 atoms, 3×3×3 k-mesh, bands at 3 k-points): 77 s on 16 vCPUs (Intel Xeon).", "Our DFT code, r²SCAN+rVV10 single point with independent-particle optics (16 atoms, 50 k-points, 158 bands, k·p interpolation between the k-points): 2.2 min on 4 vCPUs (Intel Xeon).", "Our DFT code, r²SCAN+rVV10 single point with independent-particle optics (16 atoms, 50 k-points, 1 k-point for the optics, 53 empty bands): 76 s on 4 vCPUs (Intel Xeon).", "Together these used 34 vCPU-minutes."]}}